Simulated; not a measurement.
{"formula": "KAuS5", "space_group": "Ibam", "property": "spin–orbit splittings at the band edges", "method": {"name": "r²SCAN with spin–orbit coupling", "program": "dft", "known_error": "In our tests on 11 semiconductors with no atom heavier than tellurium, r²SCAN's split-off energies were typically 5% under the measured ones (in Carrier and Wei, arXiv:cond-mat/0403409), while its gaps are usually too narrow, and its spin splittings have had only one test against measurement (Sakano et al., arXiv:1205.3005)."}, "notes": ["The bands, and so the gap, were made self-consistent with spin–orbit coupling, with no atom moved.", "The crystal has an inversion, which with time reversal keeps every level twofold, so no band's spins are split.", "Coordinates of k are in the reciprocal axes of the conventional cell.", "The remaining notes are on the crystal's structure and ground state.", "The gap in r²SCAN is typically 20 to 30% too narrow, by our tests."], "structure": {"cell": {"a": 8.463, "b": 10.869, "c": 15.601}, "sites": [["K", "4a", 0, 0, 0.25], ["K", "4d", 0.5, 0, 0], ["Au", "8g", 0, 0.3633, 0.25], ["S", "8j", 0.0669, 0.161, 0], ["S", "16k", 0.2006, 0.3608, 0.1493], ["S", "16k", 0.2086, 0.1795, 0.1072]], "relaxed_in": "r²SCAN", "starting_structure": "a measured one from the Crystallography Open Database"}, "values": {"r²SCAN_gap_without_the_coupling_eV": 1.98, "r²SCAN_gap_with_the_coupling_eV": 1.92, "valence_top_at": "Γ", "conduction_bottom_at": "zone-boundary point k = (0, 0, 1)", "valence_spin_splitting_meV": 0, "valence_spin_splitting_coefficient_α_eV_Å": 0, "conduction_spin_splitting_meV": 0, "conduction_spin_splitting_coefficient_α_eV_Å": 0}, "ground_state": {"method": "r²SCAN", "program": "dft", "energy_above_hull_meV_per_atom": 0, "magnetic_order": "none"}, "notes_on_the_results": {"notes": ["Without the coupling, neither edge is a threefold level that lies clear of the other bands, so no split-off energy is given."]}, "run_times": {"this_property": ["r²SCAN+SOC single point with band energies (28 atoms, 16 k-points, with a search for the band edges over many further k-points): 68 s on 16 vCPUs (AMD EPYC)."]}}